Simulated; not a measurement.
{"formula": "CoSn2", "space_group": "I4/mcm", "property": "optical response and colour of a metal", "method": {"name": "r²SCAN", "program": "dft", "known_error": "In our tests on 21 metals, its reflectance near 633 nm missed the measured one by 4 percentage points in the median, but by 19 to 28 in copper, TiN and AuAl₂, and in an earlier test by 38 in VN."}, "notes": ["The spectrum is that of independent particles, without local fields or spin–orbit coupling. The free electrons' damping isn't calculated, but taken as 0.1 eV. The transitions between bands are smeared by 0.1 eV, and their lifetimes, which would smooth peaks and dips, are left out.", "A reflectance is a flat surface's at normal incidence, and the colour is that of its mirror reflection in daylight. They and ε are means over polarisations. The film is free-standing and has that mean ε, and the sunlight is AM1.5G. The sphere is far smaller than the wavelength, and a value for a range is a mean over photon energy. The dip is the lowest clear local minimum from 390 to 750 nm, and its place is only rough.", "These are the figures of the magnetic order that is given, and can change much with that order. The plasma energy and colour can be far off if the moments are false.", "The lowest plasmon is taken as the first energy at which ε₁ rises through zero with an ε₂ under 2, or under 5 if that zero is sharp. The strongest peak of energy loss can lie far higher. Over 8 eV ε₁ often grazes zero, so the plasmon can be many eV wide, and another zero could have counted. Its energy hasn't been tested against measurement.", "The remaining notes are on the crystal's structure and ground state.", "A real form can lie above another if it is made at high pressure or temperature. DFT can also misrank two forms, as r²SCAN puts rutile above anatase, and hcp Co above bcc.", "r²SCAN puts the magnetic metals Cr, Fe and Co too low in energy beside many of their compounds, so one that has been made can seem unstable, most of all where that element is among its competing phases. r²SCAN puts grey tin, the reference for Sn, about 0.1 eV per atom too far below white tin, the metal (against the real difference in Mehl et al., arXiv:2010.07168). So a metal's formation energy can be about 0.1 eV too high for each Sn atom, as our fit to measured intermetallics also finds, with a wide scatter. That changes its energy above the hull only where elemental Sn is a competing phase.", "r²SCAN can give a metal moments that are too large, or that the real one lacks, and can choose the wrong order."], "values": {"unscreened_plasma_energy_of_free_electrons_eV": 3.73, "polarisation_of_plasmon_and_onset": "none, as they are those of the mean ε", "lowest_plasmon_eV": 15.48, "interband_onset_eV": null, "reflectance_percent": {"450 nm": 51, "550 nm": 50, "633 nm": 53, "650 nm": 54}, "permittivity_at_633_nm": {"ε1": 5.1, "ε2": 23}, "dip_in_reflectance": {"wavelength_nm": 540, "reflectance_percent": 50}, "interband_ε2": {"0.5 eV": 39, "0.75 eV": 40, "1 eV": 47, "1.25 eV": 37, "1.5 eV": 30, "2 eV": 22, "3 eV": 30, "5 eV": 10}, "colour_CIELAB": {"L*": 77, "a*": 2, "b*": -1, "C*": 3}, "sunlight_absorbed_by_an_opaque_piece_percent": 43, "daylight_through_a_10_nm_film_percent": 21, "width_of_hyperbolic_range_eV": 0.0, "absorption_of_a_small_sphere_in_water_um2_per_um3": {"400 to 700 nm": 8.7, "700 to 1350 nm": 3.8}, "mean_interband_ε2_from_800_to_2500_nm": 39}, "structure": {"cell": {"a": 6.32, "c": 5.452}, "sites": [["Co", "4a", 0, 0, 0.25], ["Sn", "8h", 0.1671, 0.6671, 0]], "relaxed_in": "r²SCAN", "starting_structure": "a measured one from the Crystallography Open Database"}, "ground_state": {"method": "r²SCAN", "program": "dft", "energy_above_hull_meV_per_atom": 112, "magnetic_order": "antiferromagnetic"}, "notes_on_the_results": {"notes": ["The mean ε₁ first rises through zero at 0.59 eV, but with an ε₂ of 45 that is too damped to count as a plasmon. The lowest zero that is sharp, or has little loss, is the plasmon at 15.48 eV.", "Up to 8 eV, the mean ε₂ of the transitions between bands has local peaks of 49 at 1.0 eV and 33 at 3.2 eV. It is already over 1 at 0.3 eV, the lowest energy that is looked at, so no onset is given. A clear window, in which it stays under 1 just above the plasmon, is looked for only where the plasmon lies under 5 eV.", "At 633 nm, depending on the polarisation, it reflects 55% across c and 51% along c, a contrast of 4 points.", "The absorption of a small sphere of it in water has no strong, clear peak between 0.5 and 5 eV, but rises to 38 μm² per μm³ by 5 eV. The sphere's plasmon needs ε₁ near −3.5 and a small ε₂.", "From 1.12 eV to 1.82 eV, ε₁ is negative for one polarisation and positive for another, and that is the widest of several such stretches. But to count as hyperbolic it has to be larger in size than ε₂ in both, and no such range is 0.05 eV wide. Within that stretch it comes nearest at 1.20 eV, where ε is −3.9 + 46i across c and 14 + 29i along c.", "The remaining notes are on the crystal's structure and ground state.", "Another structure of this formula, one built by analogy with a form of IrSn₂, in space group Fm-3m, lies 55 meV per atom below the crystal."]}, "run_times": {"this_property": ["r²SCAN single point with independent-particle optics (12 atoms, 384 k-points, 84 empty bands, spin-polarised): 59 min on 16 vCPUs (AMD EPYC)."]}}